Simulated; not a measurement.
{"formula": "Li2GeO3", "space_group": "Cmc2_1", "property": "the optical frequencies, with the atoms that move in each", "method": {"name": "lattice dynamics at Γ, starting from the crystal as relaxed in HSE06", "program": "our DFT code", "run_in": "HSE06", "as_run": ["Our DFT code calculated the vibrations at Γ by perturbation theory in HSE06, for the relaxed crystal. The force constants come from a coarser k-mesh than usual, and are corrected by the change that r²SCAN shows between the two."], "in_general": "The harmonic frequencies at the zone centre of the primitive cell are calculated in the ground state's own method and magnetic order, for a metal or an insulator. They leave out the longitudinal shift, anharmonicity and the rest of the zone, so they can't show that a crystal is stable. Against 15 or more crystals' measurements, r²SCAN's and HSE06's highest frequency was typically 2 or 3% off, more if soft. Our DFT code gives the force constants, or VASP the forces on displaced atoms, from which our own scripts take them. The scripts impose the crystal's symmetry and the acoustic sum rule, and find the modes."}, "notes": ["Our DFT code calculated the vibrations at Γ by perturbation theory in HSE06, for the relaxed crystal. The force constants come from a coarser k-mesh than usual, and are corrected by the change that r²SCAN shows between the two."], "structure": {"cell": {"a": 9.601, "b": 5.463, "c": 4.862}, "sites": [["Li", "8b", 0.1766, 0.1563, 0], ["Ge", "4a", 0, 0.3215, 0.4885], ["O", "4a", 0, 0.3676, 0.8573], ["O", "8b", 0.1527, 0.1819, 0.396]], "relaxed_in": "HSE06", "starting_structure": "a measured one from the Crystallography Open Database"}, "values": {"lowest_optical_vibration_at_Γ_in_cm⁻¹": 158, "highest_vibration_at_Γ_without_the_longitudinal_shift_in_cm⁻¹": 820}, "notes_on_the_results": {"notes": ["Optical vibrations at Γ in cm⁻¹, each with the element that has the largest share of its kinetic energy: 158 (62% Ge), 176 (52% Ge), 233 (84% O), 246 (82% O), 259 (72% Ge), 264 (39% Li), 290 (51% O), 300 (61% O), 308 (75% O), 326 (56% Li), 333 (65% Li), 350 (88% Li), 352 (60% Li), 361 (72% O), 392 (73% O), 403 (64% O), 413 (71% O), 427 (72% Li), 443 (78% Li), 452 (83% Li), 486 (72% Li), 487 (83% Li), 494 (90% Li), 495 (91% Li), 500 (81% O), 502 (76% Li), 569 (79% O), 694 (94% O), 736 (88% O), 807 (98% O), 817 (79% O), 817 (79% O), 820 (91% O). In a polar crystal these are the transverse frequencies.", "Each element's frequency in cm⁻¹, if one of its atoms moved in every primitive cell, all in step, with the other atoms held, as a root mean square over sites and directions: Li 412, Ge 367 and O 520. The root mean square of all the frequencies at Γ, with the three acoustic ones as zero, is 463 cm⁻¹."]}, "run_times": {"this_calculation": ["Our DFT code, HSE06 DFPT Γ-point phonons with their ground state (12 atoms, 36 k-points): 6.0 min on 16 vCPUs (AMD EPYC).", "Our DFT code, r²SCAN DFPT Γ-point phonons with their ground state, 2 runs (12 atoms): 35 s (36 k-points) and 2.3 min (96 k-points) on 16 vCPUs (Intel Xeon).", "Together these used 2.4 vCPU-hours."]}}